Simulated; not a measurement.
{"formula": "AgSn2", "space_group": "I4/mcm", "property": "plasma frequency and Fermi velocity", "method": {"name": "r²SCAN", "program": "The DFT code and BoltzTraP2 26.3.1", "known_error": "In our tests on 28 metals, its plasma frequencies missed the measured ones by 13% in the median and were mostly too high, most of all in the magnets Fe and FeSn, at 1.7 and 2.6 times the measured."}, "notes": ["BoltzTraP2 interpolated the bands from 1098 irreducible k-points. The sums over the Fermi surface are at 300 K, without spin–orbit coupling. The plasma frequency is Drude's, unscreened. All electrons are taken to have one mean free path λ, which isn't calculated. Correlations that make electrons heavier are left out.", "The remaining notes are on the crystal's structure and ground state.", "r²SCAN puts grey tin, the reference for Sn, about 0.1 eV per atom too far below white tin, the metal (against the real difference in Mehl et al., arXiv:2010.07168). So a metal's formation energy can be about 0.1 eV too high for each Sn atom, as our fit to measured intermetallics also finds, with a wide scatter. That changes its energy above the hull only where elemental Sn is a competing phase."], "caution": "The crystal's structure or ground state is in some doubt; see the notes after the results.", "structure": {"cell": {"a": 6.981, "c": 5.836}, "sites": [["Ag", "4a", 0, 0, 0.25], ["Sn", "8h", 0.1565, 0.6565, 0]], "relaxed_in": "r²SCAN", "starting_structure": "a calculated one from the Alexandria database"}, "values": {"plasma_frequency_eV": 7.02, "rms_fermi_velocity_1e5_m_per_s": 10.7, "resistivity_times_mean_free_path_1e-16_ohm_m2": 11.3, "lowest_plasma_frequency_eV": 6.89, "highest_plasma_frequency_eV": 7.29, "resistivity_times_mean_free_path_along_best_axis_1e-16_ohm_m2": 10.7, "resistivity_times_mean_free_path_along_worst_axis_1e-16_ohm_m2": 11.6}, "ground_state": {"method": "r²SCAN", "program": "dft", "energy_above_hull_meV_per_atom": 144, "magnetic_order": "none"}, "notes_on_the_results": {"notes": ["The plasma frequency is 6.89 eV in the ab plane and 7.29 along c, with a root mean square of 7.02. On their own k-mesh, these sums have 0.39 states per eV and atom at the Fermi level.", "The resistivity times λ is 11.6 × 10⁻¹⁶ Ω m² in the ab plane and 10.7 along c, with a harmonic mean of 11.3.", "The remaining notes are on the crystal's structure and ground state.", "The crystal's relaxation began in space group C2/m with 6 atoms in the primitive cell, and ended within 0.03 Å of the higher symmetry of space group I4/mcm.", "Another structure of this formula, one built by analogy with a form of AuSn₂, in space group Pbca, lies 6 meV per atom below the crystal."]}, "run_times": {"this_property": ["r²SCAN single point with band energies (6 atoms, 7×7×7 k-mesh, bands at 150 k-points): 22 s on 4 vCPUs (AMD EPYC).", "r²SCAN single point with band energies, 4 runs (6 atoms, 7×7×7 k-mesh): from 8 s (bands at 320 k-points) to 23 s (bands at 1,098 k-points) on 16 vCPUs (AMD EPYC), summing to 53 s.", "BoltzTraP2, band interpolation and Boltzmann transport, 3 runs (6 atoms, 5 bands): from 11 s (150 irreducible k-points) to 13 s (1,098 irreducible k-points) on 4 vCPUs (AMD EPYC), summing to 37 s.", "Together these used 18 vCPU-minutes."]}}